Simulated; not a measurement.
{"property": "energy of a planar fault", "host": "ZnSe", "host_structure": "zinc-blende", "fault": "intrinsic stacking fault on (1 1 1)", "condition": "2×10²⁰ free holes per cm³", "series": ["The intrinsic stacking fault on (1 1 1) in zinc-blende ZnSe, by free carriers"], "definition": "The energy is the excess over the perfect crystal, for each unit of the fault's area. The carriers have a uniform background of opposite charge in place of dopants, in the neutral crystal's lattice. The smearing weakens their binding, and a deep level can draw only on the carriers of this short cell.", "method": "r²SCAN, with plane waves and PAW, in a periodic cell of 28 atoms with no vacuum, and one fault in its 46 Å. The stacking defines the structure, so none was searched for. The atoms and the cell relaxed along the normal, keeping the threefold symmetry. The plane waves faded out smoothly about a cutoff of 450 eV, with Gaussian smearing of 0.1 eV, and energies are taken to zero width. It was relaxed on 13×13×1 k-points, and its energy is on 25×25×2. The DFT code's search for lower electronic states ran on each final structure, and included magnetic ones. HSE06, PBEsol and LDA repeated it as single points on r²SCAN's structures, at 300, 300 and 300 eV. The structures were scaled by 0.994 for PBEsol and 0.983 for LDA, which brings the pure host to that functional's own volume. HSE06 took the coarser mesh, and its energies add r²SCAN's change from that to the finer one. There is no spin–orbit coupling, and no vibration or temperature. Neighbours are listed out to 2.99 Å, or to 1.22 times the nearest one's distance if that is more.", "known_errors": "Against measured intrinsic, I2 and single Shockley faults in 20 semiconductors, the median error was 10% (6 mJ/m²) in r²SCAN, 11% in HSE06, 18% in PBEsol and 29% in LDA. r²SCAN missed by a factor of 1.7 to 4.6 in ZnO, where it was low, and in GaN, InN, BeO, ZnS and ZnSe, where it was high. Other stackings' energies weren't checked. Cells half as long again moved 14 faults' energies by 1.2 mJ/m² (0.5%) on average, and at most by 9 (2.5%). The effect of strain or of carriers hasn't been checked against measurements.", "fault_energy_mJ_per_m2": {"r2SCAN": 19.0, "HSE06": 12.2, "PBEsol": 19.6, "LDA": 23.0}, "agreement": "The methods agree on the sign. They span 10.8, or 59% of their mean size.", "at_the_fault_r2SCAN": {"energy_for_each_cell_of_the_plane_meV": 16.5, "area_of_that_cell_ang2": 13.9, "on_the_coarser_mesh_mJ_per_m2": 19.8, "expansion_along_the_normal_ang": 0.031, "layers_by_cubic_or_hexagonal_stacking": "cccccchhcccccc", "nearest_inequivalent_atoms": [{"element": "Se", "height_ang": -3.7, "stacking": "cubic", "neighbours_ang": "4 Zn at 2.455", "bader_charge_e": -0.83}, {"element": "Zn", "height_ang": -2.87, "stacking": "hexagonal", "neighbours_ang": "4 Se at 2.457", "bader_charge_e": 0.84}, {"element": "Se", "height_ang": -0.41, "stacking": "hexagonal", "neighbours_ang": "4 Zn at 2.458", "bader_charge_e": -0.84}, {"element": "Zn", "height_ang": 0.41, "stacking": "hexagonal", "neighbours_ang": "4 Se at 2.457", "bader_charge_e": 0.84}, {"element": "Se", "height_ang": 2.87, "stacking": "hexagonal", "neighbours_ang": "4 Zn at 2.456", "bader_charge_e": -0.83}, {"element": "Zn", "height_ang": 3.69, "stacking": "cubic", "neighbours_ang": "4 Se at 2.454", "bader_charge_e": 0.84}]}, "perfect_crystal_r2SCAN": {"space_group": "F-43m (216)", "unstrained_cell_to_which_the_indices_refer": {"a_ang": 5.667, "b_ang": 5.667, "c_ang": 5.667, "alpha": 90.0, "beta": 90.0, "gamma": 90.0}, "bulk_modulus_at_fixed_shape_and_sites_GPa": 65, "unstrained_gap_eV": 1.88, "atoms": [{"element": "Se", "neighbours_ang": "4 Zn at 2.454", "bader_charge_e": -0.83}, {"element": "Zn", "neighbours_ang": "4 Se at 2.454", "bader_charge_e": 0.84}]}, "structure_r2SCAN": {"space_group": "P3m1 (156)", "cell_ang": [[4.007, 0.0, 0.0], [2.003, 3.47, 0.0], [0.0, 0.0, 45.833]], "atoms_ang": ["Zn 0.000 0.000 -0.015", "Se 0.000 0.000 2.438", "Zn 4.007 2.313 3.257", "Se 4.007 2.313 5.710", "Zn 2.003 1.157 6.529", "Se 2.003 1.157 8.982", "Zn 0.000 0.000 9.801", "Se 0.000 0.000 12.254", "Zn 4.007 2.313 13.073", "Se 4.007 2.313 15.526", "Zn 2.003 1.157 16.345", "Se 2.003 1.157 18.798", "Zn 0.000 0.000 19.622", "Se 0.000 0.000 22.081", "Zn 2.003 1.157 22.907", "Se 2.003 1.157 25.365", "Zn 0.000 0.000 26.187", "Se 0.000 0.000 28.639", "Zn 4.007 2.313 29.458", "Se 4.007 2.313 31.911", "Zn 2.003 1.157 32.730", "Se 2.003 1.157 35.184", "Zn 0.000 0.000 36.002", "Se 0.000 0.000 38.456", "Zn 4.007 2.313 39.274", "Se 4.007 2.313 41.728", "Zn 2.003 1.157 42.546", "Se 2.003 1.157 45.000"]}, "run_times": ["r²SCAN relaxation of the perfect crystal, in the DFT code (2 atoms): 9 s on 8 vCPUs (AMD EPYC).", "r²SCAN relaxation of a fault, with single points of it and of the perfect crystal, in the DFT code (28 atoms): 774 s on 16 vCPUs (AMD EPYC 9755).", "HSE06 single points on r²SCAN's structures, in the DFT code (28 atoms): 1,998 s on 16 vCPUs (Intel Xeon).", "PBEsol search for the perfect crystal's volume, in the DFT code (2 atoms): 4 s on 8 vCPUs (AMD EPYC).", "PBEsol single points on r²SCAN's structures, in the DFT code (28 atoms): 328 s on 16 vCPUs (Intel Xeon 6975P-C).", "LDA search for the perfect crystal's volume, in the DFT code (2 atoms): 4 s on 8 vCPUs (AMD EPYC).", "LDA single points on r²SCAN's structures, in the DFT code (28 atoms): 285 s on 16 vCPUs (Intel Xeon)."]}